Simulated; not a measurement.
{"series": "On HfF₄(100), a reagent hands one acac to one Hf atom, and leaves with one of the surface's halogen atoms", "what_changes": "the reagent", "about": "These values are gathered from the members' own records, and the series may have further members that aren't given here. A pair of members is compared in the methods that have both. The methods disagree on it if two put it in opposite orders, each by more than any stated margin, and it's otherwise too close to tell if one is within that margin. Signs are counted likewise. A percentage is null where the mean size is within the margin. Agreement between methods doesn't show that they're right.", "quantities": [{"quantity": "the reaction energy, in eV", "methods_and_checks": ["A model of a step in thermal atomic layer etching. Materials and reagents are varied systematically, so this pair needn't be a known or workable etch. A star marks what is bound to the surface. Each gas is the one written molecule, though some would condense or form dimers, as those of Al and Ga do strongly. Plane-wave PAW DFT on slabs in the DFT code, with no zero-point terms. A learned potential proposed the structures, r²SCAN+rVV10 converged them, and any other method is a single point on those. This sort missed our check against the temperatures at which chlorosilanes begin to exchange Cl for F on fluoride powders, which tests only an order. Over 14 cases, the path's highest point over the free reagent in r²SCAN+rVV10 put 16 of 22 like pairs (73%) in the measured order, where the mark was 75% and chance gives 50%. No other reagent or sort of surface was tested. Si(CH₃)₄, which doesn't react, lay above SiCl₄ on 5 of the 5 fluorides that have both values, where the mark was 5 of 6. No single step's measured barrier was found. RPBE has no dispersion term, so can put a state that dispersion binds, as it does a large adsorbed molecule, far too high. The methods' agreement is therefore also counted without it. A search with twice the effort and another seed led DFT to a highest saddle or a product over 0.1 eV lower in 8 of 28 repeated cases (by up to 1.19 eV), and to another sort of outcome in 3. On bare oxides alone, it found a lower one in 4 of 7. "], "members": [{"member": "Hacac", "note": "F* + Hacac → acac* + HF. acac is acetylacetonate. The surface after is in the lowest form that was found with the ligand on that atom, and not the path's own. Its own record lists a doubt.", "r²SCAN+rVV10": -1.25, "rev-vdW-DF2": -1.0, "RPBE": -0.09, "HSE06-D3(BJ)": -1.23, "ωB97M-V": -1.35}, {"member": "Sn(acac)₂", "note": "F* + Sn(acac)₂ → acac* + SnF(acac). acac is acetylacetonate. The surface after is in the lowest form that was found with the ligand on that atom, and not the path's own. Its own record lists a doubt.", "r²SCAN+rVV10": -1.48, "rev-vdW-DF2": -1.26, "RPBE": -0.65, "HSE06-D3(BJ)": -1.46, "ωB97M-V": -1.5}], "agreement": {"margin": 0.03, "all methods but RPBE": {"on_each_member's_sign": {"agree": 2, "disagree": 0}, "on_each_pair's_order": {"agree": 1, "disagree": 0}}, "all methods": {"on_each_member's_sign": {"agree": 2, "disagree": 0}, "on_each_pair's_order": {"agree": 1, "disagree": 0}}, "rev-vdW-DF2 against r²SCAN+rVV10": {"on_each_member's_sign": {"agree": 2, "disagree": 0}, "on_each_pair's_order": {"agree": 1, "disagree": 0}, "mean_difference": 0.235, "mean_absolute_difference_as_percent_of_the_mean_size": 17.2, "mean_absolute_difference_in_changes_between_members_as_percent_of_their_mean_size": 13.0}, "HSE06-D3(BJ) against r²SCAN+rVV10": {"on_each_member's_sign": {"agree": 2, "disagree": 0}, "on_each_pair's_order": {"agree": 1, "disagree": 0}, "mean_difference": 0.02, "mean_absolute_difference_as_percent_of_the_mean_size": 1.5, "mean_absolute_difference_in_changes_between_members_as_percent_of_their_mean_size": 0.0}, "ωB97M-V against r²SCAN+rVV10": {"on_each_member's_sign": {"agree": 2, "disagree": 0}, "on_each_pair's_order": {"agree": 1, "disagree": 0}, "mean_difference": -0.06, "mean_absolute_difference_as_percent_of_the_mean_size": 4.4, "mean_absolute_difference_in_changes_between_members_as_percent_of_their_mean_size": 34.8}, "RPBE against r²SCAN+rVV10": {"on_each_member's_sign": {"agree": 2, "disagree": 0}, "on_each_pair's_order": {"agree": 1, "disagree": 0}, "mean_difference": 0.995, "mean_absolute_difference_as_percent_of_the_mean_size": 72.9, "mean_absolute_difference_in_changes_between_members_as_percent_of_their_mean_size": 143.5}}}]}